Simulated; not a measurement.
{"subject": "A step of wet etching: the Si–Si bond of SiH(SiH₃)₂–SiH₃, attacked in water by water, helped by ethylenediamine, with 3 further water molecules", "context": "The cluster is a free molecule that stands for one site of silicon, with no lattice to hold it. The etchant is met in amine etchants and strippers. Clusters and etchants are crossed systematically, so this needn't be a workable etch, and one step's rate isn't a film's etch rate.", "cluster_smiles": "[SiH3][SiH:1]([SiH3])[SiH3:2]", "etchant_smiles": "[OH2:3].NCCN", "numbered_atoms": "1 is the centre, 2 leaves it, and 3 or an atom like it attacks. Protons on N, O, S and halogens are free to move, so the names are of the starting forms.", "total_charge": 0, "method": {"search": "A learned potential (OrbMol-v2), with a correction for the solvent that we fitted to DFT, searched at random for the complexes, intermediates and saddles, with protons passing directly or by way of the other molecules. It kept only paths on which the named etchant breaks the named bond, though a water may bind the centre too, and which leave the cluster's other bonds whole. So an attack by another of the molecules, on another bond or on a capping group may be faster. Most of that search ran on a quicker network that we taught to copy the potential, which then refined the lowest. All structures are closed shells, so no path by way of radicals, or of the solid's own electrons and holes, was searched.", "structures_and_vibrations": "B3LYP-D4 in PySCF, in a C-PCM continuum of water with SMD's radii (but at least 2 Å for metals), then converged the lowest candidates, followed each saddle downhill to both its ends by relaxations in short steps, and gave the vibrations, by differences of its forces. Its basis is def2-SVP on H to F, and def2-TZVP on heavier atoms without the main groups' f functions, with diffuse functions on N, chalcogens and halogens. Every structure, vibration and energy here is from DFT or beyond. ", "energies": "Final energies are single points by PySCF, in the def2-TZVPD basis with density fitting, in SMD's continuum of water at 25 °C, with SMD18's radii for Br and I and at least 2 Å for each metal. Elements past Kr have def2's scalar-relativistic core potentials, and there is no other relativity, no spin–orbit coupling and no counterpoise correction. The second continuum is C-PCM, with 1.2 times the van der Waals radii (1.32 Å for H, and at least 2.4 Å for metals) and no surface tensions. The values in a vacuum are on the same structures. There most ions with two or more negative charges don't bind their last electrons, which only the basis holds in. CCSD(T) is a composite estimate of its basis limit in a vacuum, with ωB97M-V's solvation energy added: Hartree–Fock in quadruple zeta, MP2's correlation extrapolated from triple and quadruple zeta (both by PySCF), and Psi4's DLPNO-CCSD(T) less its local MP2 in triple zeta, with its normal cut-offs, but for a tight one on pairs and looser ones on triples. The bases are jun-cc-pV(n+d)Z for H, B to F and Al to Cl, cc-pwCVnZ for the d block, and aug-cc-pwCVnZ less its highest diffuse shell for the heavier p block, with core potentials from Cu on. The d block's outer cores and the heavier p block's d shells are correlated, and other cores are frozen. On 14 small reactions of ours, the local approximation was 0.014 eV (0.6% of their mean size) from canonical CCSD(T) on average, and at most 0.04 eV (3%), and bound every complex a little too weakly.", "charges_and_bond_orders": "Charges, Wiberg's bond orders (both in intrinsic atomic orbitals) and frontier levels are ωB97M-V's in SMD. Atoms are numbered by their lines in that point's own structure, and angles are in degrees.", "free_energies": "A free energy adds to each method's energy the zero-point and thermal terms of a rigid rotor and harmonic oscillator, with Grimme's free-rotor entropy for soft modes, at 1 mol/L. Each state is the lowest arrangement that was found for it, with no symmetry number or entropy of conformers, so values are for one bond. Changes of conformer and of hydrogen bonds, the moves of protons away from an intermediate's centre or within the reactants' and products' complexes, and a metal's uptake of water are all taken to be fast.", "barriers_and_rates": "The barrier is the largest rise in free energy along the path, from the separate reactants, their complex, or any intermediate that is reached before that rise's top. B3LYP-D4, with estimated thermal terms, judges which minima off the path are so reached. But where such a minimum seemed deep enough to raise the barrier, and its way in lay within about 30 kJ/mol of that top, ωB97M-V at 25 °C settles it for all methods. Every method's barrier is along the path that is lowest by ωB97M-V, which needn't be its own lowest. Rates are Eyring's, with no tunnelling or recrossing. The continuum is that of pure water at 25 °C at every temperature, which is a rough stand-in for a hot or concentrated bath, and its own entropy is counted in the energy. Bringing molecules together costs a gas's entropy here, so a barrier from the separate reactants probably grows too fast with temperature, by roughly 15 kJ/mol in 100 K, and these rates give no reliable activation energy."}, "known_errors": "These calculations missed their check against measurements, in every method. On 31 measured rates of molecules in water, ωB97M-V's barriers are 13 kJ/mol (17%) off on average, which is over a hundredfold in rate. It orders 49 of 53 clearly different pairs of molecules' rates rightly, but its differences are about as far off as the measured ones are large. Against 19 etch rates of Si, Ge and their compounds, each taken as one site's barrier, it's 27 kJ/mol (30%) off, and orders only 16 of 21 clear pairs rightly, so it doesn't predict selectivities. Its 22 activation energies are 30 kJ/mol (51%) too low on average. No molecule tested an oxidation, fluoride's attack on Si, or any bond of Si or Ge but Si–O, and nothing tested HfO₂, ZrO₂, a low-k film or any III–V compound but AlN. For Si–Si and Si–H bonds, ωB97M-V's barriers are 4 kJ/mol (5%) off on average against five etch rates of silicon, in baths with no oxidant. Water's own path also runs in such a bath, so a barrier above water's doesn't mean that this etchant slows the step. In our own tests, three new searches in place of the one, with an earlier and less thorough way of following them up, moved 102 barriers by 4 kJ/mol (6%) on average, 13 of them by over 10, and by at most 26. Converging and vibrating the structures again in a triple-zeta basis on every atom moved 21 smaller cases' barriers by 1.2 kJ/mol (1.4%) on average, and by at most 4. The forces leave out the grid's response. Adding it, on a finer grid, moved 34 structures' free energies by 0.3 kJ/mol on average (0.4% of a typical barrier), and by at most 3.", "separate_reactants": {"about": "The zero of every level is the cluster alone at 1 mol/L, and the etchant together with its waters at 1 mol/L, each in the continuum.", "cluster": {"centre": "Si2", "centre's_charge": -0.0, "centre's_neighbours": [{"atoms": "Si2–Si4", "group": "SiH₃, which leaves", "length_ang": 2.346, "bond_order": 1.0, "charge": 0.41}, {"atoms": "Si2–Si1", "group": "SiH₃", "length_ang": 2.346, "bond_order": 1.0, "charge": 0.41, "angle_from_the_leaving_atom": 110}, {"atoms": "Si2–Si3", "group": "SiH₃", "length_ang": 2.346, "bond_order": 1.0, "charge": 0.41, "angle_from_the_leaving_atom": 110}, {"atoms": "Si2–H8", "group": "H", "length_ang": 1.491, "bond_order": 0.96, "charge": -0.09, "angle_from_the_leaving_atom": 109}], "highest_filled_eV": -9.767, "lowest_empty_eV": 1.078}, "etchant_with_its_waters": {"molecules": "C₂H₈N₂ + 4 H₂O", "highest_filled_eV": -9.673}}, "mechanism": "associative: the centre takes a new group, and the bond breaks afterwards", "lowest_path_found": [{"point": "the reactants' complex", "molecules": "Si₄H₁₀ + C₂H₈N₂ + 4 H₂O", "free_energy_at_25_C_kJ_per_mol": {"ωB97M-V": 22.8, "PBE0-D3(BJ)": 24.5, "r²SCAN-D4": 25.9, "LC-ωPBE-D3(BJ)": 20.8, "ωB97M-V in C-PCM": 29.0}, "energy_without_thermal_terms_by_ωB97M-V_kJ_per_mol": -29.5, "centre": "Si2", "centre's_charge": -0.01, "centre's_neighbours": [{"atoms": "Si2–Si4", "group": "SiH₃, which leaves", "length_ang": 2.344, "bond_order": 1.0, "charge": 0.41}, {"atoms": "Si2–Si1", "group": "SiH₃", "length_ang": 2.345, "bond_order": 1.0, "charge": 0.4, "angle_from_the_leaving_atom": 110}, {"atoms": "Si2–Si3", "group": "SiH₃", "length_ang": 2.344, "bond_order": 1.0, "charge": 0.41, "angle_from_the_leaving_atom": 111}, {"atoms": "Si2–H16", "group": "H", "length_ang": 1.481, "bond_order": 0.96, "charge": -0.1, "angle_from_the_leaving_atom": 109}]}, {"point": "saddle 1", "what": "Between the two ends of its descents, Si2–O5 forms.", "unstable_mode_per_cm": "95i", "that_mode_mostly_changes": ["Si2–O5"], "free_energy_at_25_C_kJ_per_mol": {"ωB97M-V": 70.6, "PBE0-D3(BJ)": 70.9, "r²SCAN-D4": 69.8, "LC-ωPBE-D3(BJ)": 72.1, "ωB97M-V in C-PCM": 69.3}, "energy_without_thermal_terms_by_ωB97M-V_kJ_per_mol": 10.1, "centre": "Si2", "centre's_charge": 0.15, "centre's_neighbours": [{"atoms": "Si2–Si4", "group": "SiH₃, which leaves", "length_ang": 2.34, "bond_order": 0.98, "charge": 0.39}, {"atoms": "Si2–Si1", "group": "SiH₃", "length_ang": 2.34, "bond_order": 0.98, "charge": 0.39, "angle_from_the_leaving_atom": 119}, {"atoms": "Si2–Si3", "group": "SiH₃", "length_ang": 2.341, "bond_order": 0.98, "charge": 0.39, "angle_from_the_leaving_atom": 119}, {"atoms": "Si2–O5", "group": "OH", "length_ang": 2.186, "bond_order": 0.2, "charge": -0.9, "hydrogen_bonds_accepted": 2, "angle_from_the_leaving_atom": 84}, {"atoms": "Si2–H16", "group": "H", "length_ang": 1.553, "bond_order": 0.8, "charge": -0.25, "angle_from_the_leaving_atom": 97}]}, {"point": "intermediate 1", "what": "an adduct", "molecules": "Si₄H₁₁O⁻ + C₂H₉N₂⁺ + 3 H₂O", "free_energy_at_25_C_kJ_per_mol": {"ωB97M-V": 59.6, "PBE0-D3(BJ)": 58.3, "r²SCAN-D4": 59.8, "LC-ωPBE-D3(BJ)": 61.3, "ωB97M-V in C-PCM": 60.0}, "energy_without_thermal_terms_by_ωB97M-V_kJ_per_mol": -2.7, "centre": "Si2", "centre's_charge": 0.27, "centre's_neighbours": [{"atoms": "Si2–Si4", "group": "SiH₃, which leaves", "length_ang": 2.343, "bond_order": 0.96, "charge": 0.35}, {"atoms": "Si2–Si1", "group": "SiH₃", "length_ang": 2.343, "bond_order": 0.96, "charge": 0.36, "angle_from_the_leaving_atom": 119}, {"atoms": "Si2–Si3", "group": "SiH₃", "length_ang": 2.342, "bond_order": 0.96, "charge": 0.35, "angle_from_the_leaving_atom": 119}, {"atoms": "Si2–O5", "group": "OH", "length_ang": 1.889, "bond_order": 0.36, "charge": -0.89, "hydrogen_bonds_accepted": 2, "angle_from_the_leaving_atom": 97}, {"atoms": "Si2–H16", "group": "H", "length_ang": 1.617, "bond_order": 0.67, "charge": -0.29, "angle_from_the_leaving_atom": 85}]}, {"point": "saddle 2", "what": "Between the two ends of its descents, Si2–Si4 breaks and H23 moves from O5 to N9.", "unstable_mode_per_cm": "918i", "that_mode_mostly_changes": ["N9–H23", "O5–H23"], "free_energy_at_25_C_kJ_per_mol": {"ωB97M-V": 76.0, "PBE0-D3(BJ)": 70.4, "r²SCAN-D4": 70.8, "LC-ωPBE-D3(BJ)": 84.9, "ωB97M-V in C-PCM": 75.5}, "energy_without_thermal_terms_by_ωB97M-V_kJ_per_mol": 26.3, "centre": "Si2", "centre's_charge": 0.61, "centre's_neighbours": [{"atoms": "Si2–Si4", "group": "SiH₃, which leaves", "length_ang": 3.12, "bond_order": 0.25, "charge": -0.16}, {"atoms": "Si2–Si1", "group": "SiH₃", "length_ang": 2.336, "bond_order": 0.96, "charge": 0.31, "angle_from_the_leaving_atom": 74}, {"atoms": "Si2–Si3", "group": "SiH₃", "length_ang": 2.334, "bond_order": 0.97, "charge": 0.32, "angle_from_the_leaving_atom": 75}, {"atoms": "Si2–O5", "group": "OH", "length_ang": 1.679, "bond_order": 0.67, "charge": -0.96, "hydrogen_bonds_accepted": 2, "angle_from_the_leaving_atom": 177}, {"atoms": "Si2–H16", "group": "H", "length_ang": 1.491, "bond_order": 0.89, "charge": -0.17, "angle_from_the_leaving_atom": 72}], "other_changing_bonds": [{"atoms": "O5–H23", "length_ang": 1.208, "bond_order": 0.43}, {"atoms": "N9–H23", "length_ang": 1.294, "bond_order": 0.43}], "other_imaginary_modes_counted_as_real_per_cm": ["33i"]}, {"point": "intermediate 2", "what": "an intermediate with the bond broken and a new group on the centre", "molecules": "Si₃H₇O⁻ + C₂H₁₀N₂²⁺ + SiH₃⁻ + 3 H₂O", "free_energy_at_25_C_kJ_per_mol": {"ωB97M-V": 69.9, "PBE0-D3(BJ)": 64.1, "r²SCAN-D4": 61.8, "LC-ωPBE-D3(BJ)": 80.2, "ωB97M-V in C-PCM": 71.8}, "energy_without_thermal_terms_by_ωB97M-V_kJ_per_mol": 16.8, "centre": "Si2", "centre's_charge": 0.71, "centre's_neighbours": [{"atoms": "Si2–Si4", "group": "SiH₃, which leaves", "length_ang": 6.58, "bond_order": 0, "charge": -0.3}, {"atoms": "Si2–Si1", "group": "SiH₃", "length_ang": 2.359, "bond_order": 0.94, "charge": 0.32, "angle_from_the_leaving_atom": 146}, {"atoms": "Si2–Si3", "group": "SiH₃", "length_ang": 2.361, "bond_order": 0.94, "charge": 0.31, "angle_from_the_leaving_atom": 96}, {"atoms": "Si2–O12", "group": "O", "length_ang": 1.623, "bond_order": 0.88, "charge": -1.03, "hydrogen_bonds_accepted": 3, "angle_from_the_leaving_atom": 35}, {"atoms": "Si2–H16", "group": "H", "length_ang": 1.499, "bond_order": 0.88, "charge": -0.18, "angle_from_the_leaving_atom": 89}], "imaginary_modes_counted_as_real_per_cm": ["17i"]}, {"point": "saddle 3", "what": "Between the two ends of its descents, H25 moves from N6 to Si4.", "unstable_mode_per_cm": "1159i", "that_mode_mostly_changes": ["N6–H25", "Si4–H25"], "free_energy_at_25_C_kJ_per_mol": {"ωB97M-V": 81.4, "PBE0-D3(BJ)": 72.6, "r²SCAN-D4": 64.0, "LC-ωPBE-D3(BJ)": 87.6, "ωB97M-V in C-PCM": 82.4}, "energy_without_thermal_terms_by_ωB97M-V_kJ_per_mol": 36.0, "centre": "Si2", "centre's_charge": 0.72, "centre's_neighbours": [{"atoms": "Si2–Si4", "group": "SiH₃, which leaves", "length_ang": 5.694, "bond_order": 0, "charge": -0.02}, {"atoms": "Si2–Si1", "group": "SiH₃", "length_ang": 2.363, "bond_order": 0.94, "charge": 0.3, "angle_from_the_leaving_atom": 60}, {"atoms": "Si2–Si3", "group": "SiH₃", "length_ang": 2.363, "bond_order": 0.94, "charge": 0.3, "angle_from_the_leaving_atom": 109}, {"atoms": "Si2–O12", "group": "O", "length_ang": 1.619, "bond_order": 0.89, "charge": -1.05, "hydrogen_bonds_accepted": 3, "angle_from_the_leaving_atom": 54}, {"atoms": "Si2–H16", "group": "H", "length_ang": 1.5, "bond_order": 0.88, "charge": -0.18, "angle_from_the_leaving_atom": 145}], "other_changing_bonds": [{"atoms": "Si4–H25", "length_ang": 1.866, "bond_order": 0.54}, {"atoms": "N6–H25", "length_ang": 1.315, "bond_order": 0.41}]}, {"point": "the products' complex", "molecules": "Si₃H₇O⁻ + C₂H₉N₂⁺ + SiH₄ + 3 H₂O", "free_energy_at_25_C_kJ_per_mol": {"ωB97M-V": -33.4, "PBE0-D3(BJ)": -17.8, "r²SCAN-D4": -30.3, "LC-ωPBE-D3(BJ)": -25.3, "ωB97M-V in C-PCM": -28.0}, "energy_without_thermal_terms_by_ωB97M-V_kJ_per_mol": -83.4, "centre": "Si2", "centre's_charge": 0.72, "centre's_neighbours": [{"atoms": "Si2–Si4", "group": "SiH₄, which leaves", "length_ang": 4.339, "bond_order": 0, "charge": 0.57}, {"atoms": "Si2–Si1", "group": "SiH₃", "length_ang": 2.365, "bond_order": 0.94, "charge": 0.31}, {"atoms": "Si2–Si3", "group": "SiH₃", "length_ang": 2.364, "bond_order": 0.93, "charge": 0.3}, {"atoms": "Si2–O12", "group": "O", "length_ang": 1.615, "bond_order": 0.9, "charge": -1.03, "hydrogen_bonds_accepted": 3}, {"atoms": "Si2–H16", "group": "H", "length_ang": 1.501, "bond_order": 0.88, "charge": -0.18}], "imaginary_modes_counted_as_real_per_cm": ["14i"]}], "barrier": {"at_25_C_kJ_per_mol": {"ωB97M-V": 81.4, "PBE0-D3(BJ)": 72.6, "r²SCAN-D4": 70.8, "LC-ωPBE-D3(BJ)": 87.6, "ωB97M-V in C-PCM": 82.4}, "range_over_the_methods_kJ_per_mol": 16.8, "that_range_as_percent_of_ωB97M-V's_barrier": 21, "by_ωB97M-V_it_runs": "from the separate reactants to saddle 3", "its_parts_by_ωB97M-V_kJ_per_mol": {"energy_in_a_vacuum": 58.6, "the_continuum": -22.6, "zero_point_energy": -6.2, "thermal_enthalpy": 1.0, "minus_T_times_entropy": 50.7}, "the_same_rise_by_the_structures'_B3LYP-D4_kJ_per_mol": 71.0}, "rates": [{"celsius": 25, "barrier_by_ωB97M-V_kJ_per_mol": 81.4, "log10_of_the_rate_per_second_with_1_mol_per_L_of_etchant": {"ωB97M-V": -1.5, "PBE0-D3(BJ)": 0.1, "r²SCAN-D4": 0.4, "LC-ωPBE-D3(BJ)": -2.5, "ωB97M-V in C-PCM": -1.6}, "log10_of_the_dilute_rate_constant_from_the_separate_reactants_by_ωB97M-V_L_per_mol_s": -1.5}, {"celsius": 80, "barrier_by_ωB97M-V_kJ_per_mol": 91.4, "log10_of_the_rate_per_second_with_1_mol_per_L_of_etchant": {"ωB97M-V": -0.6, "PBE0-D3(BJ)": 0.7, "r²SCAN-D4": 1.0, "LC-ωPBE-D3(BJ)": -1.5, "ωB97M-V in C-PCM": -0.8}}], "net_reaction": {"about": "That bond's reaction with the neutral reagent, between separate molecules in the continuum with no explicit water, each at 1 mol/L but for water, which is pure. Against eight measured equilibria, ωB97M-V's net reactions are 28 kJ/mol (109%) too favourable for the four in which HF replaces a borate's OH, and 6 (47%) off on average for the rest.", "smiles": "O + [SiH3][SiH]([SiH3])[SiH3] >> O[SiH]([SiH3])[SiH3] + [SiH4]", "free_energy_at_25_C_kJ_per_mol": {"ωB97M-V": -60.4, "PBE0-D3(BJ)": -39.5, "r²SCAN-D4": -52.9, "LC-ωPBE-D3(BJ)": -45.9, "CCSD(T)": -53.1, "ωB97M-V in C-PCM": -64.4}, "energy_without_thermal_terms_by_ωB97M-V_kJ_per_mol": -42.9}, "other_saddles_or_held_points": {"about": "These are the structures' own B3LYP-D4 energies, with no thermal terms, above the reactants' complex. None is on the paths above.", "list": [{"between": ["the products' complex", "an intermediate with the bond broken and a new group on the centre"], "is_a_saddle": true, "energy_kJ_per_mol": 43.7, "changing_bonds_ang": ["Si–H 1.91", "O–H 1.17"]}, {"between": ["intermediate 1", "an intermediate with the bond broken and a new group on the centre"], "is_a_saddle": true, "energy_kJ_per_mol": 64.5, "changing_bonds_ang": ["Si–Si 2.98"]}]}, "starts_in_the_search": 9785, "series": ["Si–SiH₃, with H or SiH₃ on the centre, in which what changes is the number of SiH₃ groups on the centre", "SiH–SiH₃, with SiH₃ or GeH₃ on the centre, in which what changes is the number of GeH₃ groups on the centre", "MH with three M′H₃ groups, one of which leaves, in which what changes is the elements M and M′", "SiH–SiH₃, with SiH₃ or OSiH₃ on the centre, in which what changes is the number of OSiH₃ groups on the centre", "SiH(SiH₃)₂–SiH₃ with each etchant"], "structures_ang": {"the separate cluster": ["Si -0.854 -2.035 -0.219", "Si -0.554 0.232 0.304", "Si -0.176 1.452 -1.663", "Si 1.281 0.477 1.745", "H 0.366 -2.557 -0.890", "H -1.093 -2.835 1.012", "H -2.010 -2.222 -1.136", "H -1.780 0.748 0.977", "H 1.048 0.942 -2.337", "H 0.017 2.896 -1.365", "H -1.322 1.314 -2.602", "H 1.491 1.907 2.096", "H 1.077 -0.292 3.001", "H 2.510 -0.028 1.078"], "the reactants' complex": ["Si -1.363 1.720 2.261", "Si 0.582 0.514 1.747", "Si 0.840 -1.247 3.272", "Si 2.438 1.945 1.798", "O 0.339 -3.012 -0.019", "N 0.089 1.265 -2.158", "C -0.587 0.004 -2.488", "C -2.113 0.058 -2.521", "N -2.688 0.283 -1.185", "O -2.099 -1.857 0.404", "O 2.830 -1.756 -0.381", "O 2.716 0.660 -1.786", "H -2.532 0.809 2.395", "H -1.665 2.707 1.190", "H -1.195 2.455 3.542", "H 0.437 -0.041 0.382", "H 0.979 -0.700 4.648", "H -0.349 -2.140 3.247", "H 2.048 -2.057 2.968", "H 2.290 3.035 0.797", "H 3.697 1.208 1.513", "H 2.556 2.565 3.145", "H -0.532 -2.560 0.126", "H 0.175 -3.645 -0.733", "H -0.122 1.980 -2.858", "H -2.300 -1.023 -0.135", "H -0.264 -0.758 -1.761", "H -0.227 -0.322 -3.476", "H -2.487 -0.911 -2.891", "H -2.434 0.830 -3.247", "H -2.419 1.204 -0.830", "H -3.708 0.305 -1.246", "H -2.228 -1.605 1.330", "H 3.112 0.546 -2.662", "H 2.738 -0.913 -0.881", "H 1.920 -2.110 -0.284", "H 1.756 0.928 -1.964", "H -0.229 1.637 -1.260"], "saddle 1": ["Si -1.231 -1.458 -2.186", "Si -0.890 0.854 -2.304", "Si 0.786 1.730 -3.684", "Si -1.776 2.204 -0.611", "O 0.763 0.552 -0.907", "N 0.443 -0.965 1.284", "C 0.918 -0.303 2.525", "C 0.062 0.893 2.916", "N -1.281 0.491 3.362", "O -2.472 -1.339 1.703", "O 2.286 -2.993 0.332", "O 2.510 -1.227 -1.721", "H -0.407 -2.222 -1.212", "H -2.660 -1.724 -1.846", "H -1.002 -2.075 -3.526", "H -2.065 1.019 -3.307", "H 0.254 2.431 -4.890", "H 1.696 0.660 -4.185", "H 1.643 2.714 -2.962", "H -2.917 3.050 -1.069", "H -2.291 1.379 0.518", "H -0.759 3.128 -0.034", "H 0.519 -0.308 0.437", "H 1.199 1.383 -0.665", "H -0.539 -1.279 1.363", "H 1.034 -1.789 1.059", "H 1.952 0.025 2.345", "H 0.934 -1.051 3.333", "H 0.610 1.453 3.695", "H -0.044 1.566 2.052", "H -1.866 1.320 3.488", "H -1.224 0.042 4.279", "H -2.134 -0.617 2.320", "H -2.868 -0.863 0.958", "H 3.108 -3.012 0.845", "H 2.469 -2.382 -0.429", "H 1.873 -0.494 -1.430", "H 3.366 -0.792 -1.847"], "intermediate 1": ["Si 0.609 1.764 -3.762", "Si -0.587 0.783 -2.001", "Si -1.009 -1.520 -2.030", "Si -1.907 2.149 -0.630", "O 0.878 0.618 -0.821", "N 0.563 -0.960 1.412", "C 0.986 -0.307 2.678", "C 0.198 0.963 2.967", "N -1.214 0.689 3.274", "O -2.361 -1.181 1.634", "O 2.449 -2.917 0.466", "O 2.835 -1.076 -1.529", "H 0.607 0.856 -4.949", "H -0.060 3.023 -4.208", "H 2.041 2.116 -3.514", "H -1.843 0.850 -3.017", "H -0.828 -2.043 -3.417", "H -2.441 -1.759 -1.682", "H -0.210 -2.415 -1.140", "H -1.286 2.690 0.617", "H -2.410 3.330 -1.394", "H -3.120 1.394 -0.191", "H 0.664 -0.303 0.590", "H 1.280 1.469 -0.582", "H -0.428 -1.260 1.441", "H 1.157 -1.786 1.194", "H 2.053 -0.065 2.581", "H 0.873 -1.036 3.494", "H 0.710 1.490 3.792", "H 0.238 1.625 2.088", "H -1.739 1.565 3.301", "H -1.295 0.280 4.209", "H -2.042 -0.427 2.221", "H -2.771 -0.754 0.867", "H 2.038 -3.714 0.099", "H 2.617 -2.332 -0.316", "H 2.114 -0.419 -1.314", "H 2.641 -1.380 -2.429"], "saddle 2": ["Si -0.180 -0.378 -3.119", "Si 1.256 0.241 -1.383", "Si 1.300 2.565 -1.168", "Si 2.559 1.274 -4.023", "O 0.621 -0.354 0.053", "N -1.774 0.563 1.012", "C -2.365 -0.695 1.553", "C -2.241 -1.863 0.586", "N -0.843 -2.328 0.460", "O -0.615 1.914 3.233", "O 0.411 -2.536 3.252", "O 1.276 0.027 2.565", "H -0.833 0.806 -3.742", "H 0.436 -1.194 -4.204", "H -1.317 -1.226 -2.613", "H 2.613 -0.363 -1.508", "H 2.659 3.174 -1.205", "H 0.459 3.246 -2.192", "H 0.728 2.998 0.156", "H 3.825 2.109 -3.848", "H 2.030 1.967 -5.277", "H 3.203 0.072 -4.706", "H -0.034 -1.363 0.162", "H 0.734 -1.620 3.080", "H -2.375 0.991 0.300", "H -1.600 1.247 1.777", "H -1.849 -0.917 2.498", "H -3.423 -0.503 1.775", "H -2.602 -1.574 -0.413", "H -2.886 -2.677 0.952", "H -0.504 -2.695 1.361", "H -0.776 -3.081 -0.229", "H 1.136 -0.078 1.573", "H -0.283 2.804 3.042", "H -0.290 -2.429 3.911", "H 0.151 1.312 3.061", "H 2.222 0.194 2.689", "H -0.829 0.371 0.577"], "intermediate 2": ["Si 1.597 -0.541 -4.102", "Si 1.568 -1.339 -1.882", "Si 3.642 -0.769 -0.908", "Si -1.825 -1.633 3.749", "O -2.132 -1.599 -1.307", "N 0.059 1.930 -0.686", "C 0.777 2.150 0.598", "C 0.184 1.322 1.725", "N 0.435 -0.137 1.583", "O -3.102 -0.214 0.844", "O -2.674 2.309 -0.093", "O 0.321 -0.720 -1.046", "H 1.706 0.946 -4.120", "H 2.752 -1.082 -4.873", "H 0.354 -0.899 -4.844", "H 1.524 -2.836 -1.955", "H 3.714 -1.175 0.526", "H 4.781 -1.415 -1.619", "H 3.864 0.705 -0.953", "H -0.800 -1.803 4.867", "H -2.303 -3.080 3.708", "H -2.954 -1.080 4.614", "H -2.114 -2.559 -1.179", "H -1.171 -1.304 -1.238", "H -0.960 2.150 -0.584", "H 0.145 0.909 -0.987", "H 1.840 1.916 0.443", "H 0.692 3.213 0.861", "H -0.904 1.463 1.777", "H 0.613 1.653 2.679", "H 1.376 -0.389 1.907", "H -0.268 -0.670 2.169", "H -2.778 -0.776 0.096", "H -2.590 -0.521 1.630", "H -2.858 1.405 0.276", "H -3.309 2.422 -0.816", "H 0.447 2.520 -1.429", "H 0.350 -0.472 0.572"], "saddle 3": ["Si 0.995 -0.927 -3.511", "Si 2.290 -0.442 -1.595", "Si 2.978 1.811 -1.776", "Si -3.391 -0.617 -1.253", "O -1.709 -2.090 2.260", "N -0.868 1.069 -0.309", "C -0.974 1.529 1.082", "C 0.348 1.980 1.691", "N 1.264 0.834 1.941", "O 0.100 -0.871 3.884", "O -0.433 -2.525 -0.087", "O 1.433 -0.692 -0.245", "H 1.710 -0.596 -4.777", "H 0.601 -2.364 -3.585", "H -0.266 -0.132 -3.490", "H 3.535 -1.275 -1.681", "H 3.870 2.033 -2.950", "H 1.804 2.717 -1.933", "H 3.715 2.265 -0.561", "H -2.956 -2.026 -1.617", "H -4.140 -0.233 -2.510", "H -4.538 -0.919 -0.315", "H -2.001 -2.958 2.575", "H -1.246 -2.269 1.396", "H -1.957 0.442 -0.699", "H -0.105 0.376 -0.414", "H -1.680 2.370 1.119", "H -1.406 0.711 1.680", "H 0.162 2.479 2.652", "H 0.861 2.689 1.026", "H 0.876 0.208 2.684", "H 1.420 0.235 1.062", "H -0.588 -1.335 3.338", "H -0.401 -0.359 4.537", "H -1.094 -2.295 -0.760", "H 0.293 -1.830 -0.173", "H -0.682 1.844 -0.951", "H 2.180 1.165 2.263"], "the products' complex": ["Si 0.787 0.492 -3.623", "Si 0.995 1.373 -1.438", "Si -0.965 2.648 -1.100", "Si 1.175 3.145 2.518", "O 0.903 -3.353 1.327", "N -1.786 -1.705 -1.088", "C -2.380 -1.839 0.247", "C -1.919 -0.766 1.221", "N -0.454 -0.786 1.483", "O 0.921 -2.292 -1.181", "O 3.053 0.178 1.597", "O 1.238 0.232 -0.321", "H -0.432 -0.352 -3.773", "H 0.679 1.593 -4.625", "H 1.953 -0.349 -4.020", "H 2.119 2.365 -1.512", "H -1.056 3.244 0.264", "H -1.045 3.770 -2.080", "H -2.189 1.817 -1.286", "H 0.275 1.970 2.584", "H 0.382 4.380 2.739", "H 1.829 3.211 1.191", "H 0.349 -4.147 1.327", "H 0.962 -3.078 0.372", "H -0.094 -1.751 1.626", "H -1.978 -0.777 -1.472", "H -3.483 -1.782 0.225", "H -2.119 -2.833 0.647", "H -2.434 -0.916 2.180", "H -2.175 0.238 0.853", "H -0.238 -0.248 2.330", "H 0.136 -0.353 0.699", "H 1.223 -1.385 -0.909", "H -0.070 -2.143 -1.207", "H 3.472 -0.689 1.504", "H 2.388 0.220 0.848", "H 2.209 3.036 3.577", "H -2.230 -2.369 -1.726"]}, "run_times": ["search by a learned potential (OrbMol-v2) plus a model of solvation (38 atoms): 1,262 s on 32 vCPUs (AMD EPYC).", "convergence of saddles, with the descents to their ends, by B3LYP-D4 in C-PCM water, in PySCF, 6 runs (38 atoms): 641 to 1,716 s each on 16 vCPUs (AMD EPYC, Intel Xeon).", "relaxation of the lowest candidates by B3LYP-D4 in C-PCM water, in PySCF, 4 runs (38 atoms): 667 to 781 s each on 16 vCPUs (AMD EPYC).", "vibrations by B3LYP-D4 in C-PCM water, in PySCF, 7 runs (38 atoms): 1,178 to 1,749 s each on 32 vCPUs (AMD EPYC, Intel Xeon).", "def2-TZVPD single points in PySCF, in four functionals in SMD water, and in ωB97M-V also in C-PCM and a vacuum, 8 runs (38 atoms): 890 to 1,234 s each on 8 vCPUs (AMD EPYC, Intel Xeon).", "search by a learned potential (OrbMol-v2) plus a model of solvation, 3 runs (12 to 24 atoms): 17 to 1,442 s each on 16 vCPUs (AMD EPYC).", "relaxation of the lowest candidates by B3LYP-D4 in C-PCM water, in PySCF, 4 runs (3 to 14 atoms): 15 to 125 s each on 4 vCPUs (AMD EPYC).", "vibrations by B3LYP-D4 in C-PCM water, in PySCF, 2 runs (14 to 24 atoms): 98 to 399 s each on 16 vCPUs (AMD EPYC).", "relaxation of the lowest candidates by B3LYP-D4 in C-PCM water, in PySCF (24 atoms): 288 s on 8 vCPUs (Intel Xeon).", "search by a learned potential (OrbMol-v2) plus a model of solvation, 2 runs (3 to 5 atoms): 10 to 16 s each on 4 vCPUs (AMD EPYC).", "vibrations by B3LYP-D4 in C-PCM water, in PySCF, 3 runs (3 to 12 atoms): 7 to 205 s each on 4 vCPUs (AMD EPYC).", "def2-TZVPD single points in PySCF, in four functionals in SMD water, and in ωB97M-V also in C-PCM and a vacuum, 5 runs (3 to 24 atoms): 18 to 461 s each on 4 vCPUs (AMD EPYC)."]}